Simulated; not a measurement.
{"formula": "Sr2Ga2SiO7", "space_group": "P2_1", "property": "refractive index and optical absorption", "method": {"name": "r²SCAN by independent particles, moved to HSE06's gap, without excitons, local fields, phonons or spin–orbit coupling", "program": "dft", "known_error": "In our tests on 54 crystals with direct gaps over 1.2 eV, it missed the refractive index measured below the gap by 3% on average, while Abbe numbers were about a quarter too high, and absorption near the edge was often only half the measured."}, "notes": ["The remaining notes are on the crystal's structure and ground state.", "The gap in r²SCAN is typically 20 to 30% too narrow, by our tests."], "structure": {"cell": {"a": 5.315, "b": 7.971, "c": 7.98, "beta": 90.33}, "sites": [["Sr", "2a", -0.0002, 0, 0.4043], ["Sr", "2a", 0.0168, 0.3218, 0.0779], ["Ga", "2a", 0.4714, 0.5239, 0.893], ["Ga", "2a", 0.4982, 0.6654, 0.2556], ["Si", "2a", 0.4515, 0.8078, 0.6088], ["O", "2a", 0.194, 0.0238, 0.1134], ["O", "2a", 0.2477, 0.3069, 0.3954], ["O", "2a", 0.2985, 0.3342, 0.8189], ["O", "2a", 0.3015, 0.5823, 0.087], ["O", "2a", 0.3097, 0.7487, 0.433], ["O", "2a", 0.3195, 0.9904, 0.6499], ["O", "2a", 0.3288, 0.6826, 0.7486]], "relaxed_in": "r²SCAN", "starting_structure": "a guess, made by putting other elements into another crystal's structure, and relaxing or resizing it with learned potentials"}, "values": {"refractive_index_at_long_wavelengths": 1.7, "electronic_permittivity": 2.87, "refractive_index_at_589_nm": 1.71, "refractive_index_at_589_nm_by_polarisation": {"along b": 1.71, "nearly perpendicular to the ab plane": 1.71, "at 6° from a": 1.73}, "birefringence_at_long_wavelengths": 0.02, "birefringence_at_589_nm": 0.021, "abbe_number": 54, "onset_of_direct_absorption_at_1_per_μm_eV": 5.51, "onset_above_band_gap_eV": 0.23, "onset_of_direct_absorption_at_10_per_μm_eV": 6.33, "direct_absorption_at_589_nm_per_μm": 0, "efficiency_of_an_ideal_solar_cell_0.5_μm_thick_by_direct_absorption_percent": 0.0}, "ground_state": {"method": "r²SCAN", "program": "dft", "energy_above_hull_meV_per_atom": 0, "magnetic_order": "none"}, "notes_on_the_results": {"notes": ["Every transition is moved up by 1.11 eV, which makes the least direct gap 5.42 eV, as in HSE06. The band gap in HSE06 is 5.28 eV, and without phonons nothing is absorbed between the two.", "The transition across r²SCAN's least direct gap, at Γ, is allowed: its Kane energy 2|p|²/m is 1.03 eV, as a mean over polarisations. Another strong transition lies only 0.10 eV higher, and isn't counted.", "Some polarisation reaches 1 per μm at 5.44 eV, and at 5.74 eV all of them do, a spread of 0.30 eV. The first polarisation lies along b and the last at 10° from a, 90° apart.", "Up to 12 eV, the mean ε₂, smoothed, has a peak of 3.4 at 11.5 eV.", "The onsets share the error of HSE06's gap. In our tests on crystals other than halides to which it gave 4 to 6 eV, HSE06 missed 14 measured band gaps by 0.4 eV on average, nearly always too narrow, and 28 edges of absorption by as much, either way."]}, "run_times": {"this_property": ["HSE06 single point with band energies (24 atoms, 16 k-points, bands at 4 k-points): 51 s on 16 vCPUs (AMD EPYC).", "r²SCAN single point with independent-particle optics, 2 runs (24 atoms, 54 k-points): 57 s (1 k-point for the optics, 62 empty bands) and 17 min (93 empty bands) on 4 vCPUs (AMD EPYC).", "Together these used 86 vCPU-minutes."]}}